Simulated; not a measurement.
{"formula": "CaZnP14", "space_group": "Pnma", "property": "spin–orbit splittings at the band edges", "method": {"name": "r²SCAN with spin–orbit coupling", "program": "dft", "known_error": "In our tests on 11 semiconductors with no atom heavier than tellurium, r²SCAN's split-off energies were typically 5% under the measured ones (in Carrier and Wei, arXiv:cond-mat/0403409), while its gaps are usually too narrow, and its spin splittings have had only one test against measurement (Sakano et al., arXiv:1205.3005)."}, "notes": ["The bands, and so the gap, were made self-consistent with spin–orbit coupling, with no atom moved.", "The crystal has an inversion, which with time reversal keeps every level twofold, so no band's spins are split.", "Coordinates of k are in the reciprocal axes of the conventional cell.", "The remaining notes are on the crystal's structure and ground state.", "The gap in r²SCAN is typically 20 to 30% too narrow, by our tests."], "values": {"r²SCAN_gap_without_the_coupling_eV": 1.45, "r²SCAN_gap_with_the_coupling_eV": 1.44, "valence_top_at": "Γ", "conduction_bottom_at": "near k = (0.25, 0.21, 0.37)", "valence_spin_splitting_meV": 0, "valence_spin_splitting_coefficient_α_eV_Å": 0, "conduction_spin_splitting_meV": 0, "conduction_spin_splitting_coefficient_α_eV_Å": 0}, "structure": {"cell": {"a": 12.753, "b": 9.818, "c": 10.457}, "sites": [["Ca", "4c", 0.1836, 0.25, 0.0527], ["Zn", "4c", 0.3204, 0.25, 0.4922], ["P", "4c", 0.0533, 0.25, 0.7227], ["P", "4c", 0.1813, 0.25, 0.3392], ["P", "4c", 0.4095, 0.25, 0.9003], ["P", "4c", 0.4726, 0.25, 0.3521], ["P", "8d", 0.0223, 0.0788, 0.8534], ["P", "8d", 0.062, 0.5847, 0.7161], ["P", "8d", 0.0835, 0.0825, 0.4135], ["P", "8d", 0.1478, 0.5533, 0.1236], ["P", "8d", 0.1833, 0.5786, 0.3276]], "relaxed_in": "r²SCAN", "starting_structure": "a guess, made by putting other elements into another crystal's structure, and relaxing or resizing it with learned potentials"}, "ground_state": {"method": "r²SCAN", "program": "dft", "energy_above_hull_meV_per_atom": 4, "magnetic_order": "none"}, "notes_on_the_results": {"notes": ["Without the coupling, neither edge is a threefold level that lies clear of the other bands, so no split-off energy is given."]}, "run_times": {"this_property": ["r²SCAN+SOC single point with band energies (64 atoms, 8 k-points, with a search for the band edges over many further k-points): 66 s on 16 vCPUs (AMD EPYC)."]}}